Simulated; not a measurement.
{"formula": "MgHgF6", "space_group": "R-3", "property": "relaxed structure and formation energy", "method": {"name": "r²SCAN", "program": "our DFT code", "known_error": "On oxides and halides in our tests, it missed measured formation enthalpies by 0.07 eV per atom and volumes by 1% on average. Its competing phases and elements may have used any of our builds. Put on one zero, their energies agreed within 0.13 meV per atom in nine of ten, but about one magnetic run in fifty ended in another state."}, "notes": ["A learned potential took the relaxation's first steps, and DFT finished it. No distortion of lower symmetry was looked for, except any that an order of spins or orbitals brings, so the crystal may be unstable against one.", "The values with spin–orbit coupling rest on a further run, with no atom moved and the spins started along c. All the others leave it out. In our tests on six compounds, our DFT code and VASP differed by 0.01 eV per atom on average in the coupling's effect on the formation energy.", "The hull is built from a list of measured and predicted phases of these elements, in the same method. Most of those were relaxed by a learned potential and then loosely by DFT, which in a few left the potential's cell as it was.", "The formation energy is relative to hcp Mg, solid Hg and F₂ molecules.", "Our list of phases has no other structure of this formula, so none was compared.", "The gap of a halide in r²SCAN is typically 25 to 35% too narrow, by our tests.", "r²SCAN can choose the wrong magnetic order, or give one to a crystal that really has none."], "values": {"formation_energy_eV_per_atom": -2.002, "energy_above_hull_meV_per_atom": 103, "cohesive_energy_eV_per_atom": 2.93, "band_gap_eV": 1.11, "gap_is_direct": false, "least_direct_gap_eV": 1.53, "density_g_per_cm3": 5.39, "volume_Å3_per_atom": 13.04, "magnetic_order": "ferromagnetic", "kind_of_order_is_decided_in_this_method": true, "net_moment_μB_per_formula_unit": 2.0, "formation_energy_with_spin_orbit_eV_per_atom": -2.016, "band_gap_with_spin_orbit_eV": 1.07, "dimensions_of_bonding": 3, "is_polar": false, "nearest_neighbours_Å": {"Mg–F": 1.99, "Hg–F": 2.08}, "neighbours": {"Mg": "6 F at 1.99 Å [MgF₆ octahedron]", "Hg": "6 F at 2.08 Å [HgF₆ octahedron]", "F": "1 Mg at 1.99 Å and 1 Hg at 2.08 Å"}, "shortest_distances_of_other_pairs_Å": {"Mg–Hg": 3.75}, "lowest_mixture_of_other_formulas": [{"formula": "HgF4", "space_group": "P2_1/c", "share_of_atoms": 0.625, "formation_energy_eV_per_atom": -1.067, "structure_is_from": "our own calculations"}, {"formula": "MgF2", "space_group": "P4_2/mnm", "share_of_atoms": 0.375, "formation_energy_eV_per_atom": -3.835, "structure_is_from": "the Materials Project"}], "energy_above_that_mixture_meV_per_atom": 103}, "structure": {"cell": {"a": 5.056, "c": 14.135}, "sites": [["Mg", "3a", 0, 0, 0], ["Hg", "3b", 0, 0, 0.5], ["F", "18f", 0.0078, 0.3496, 0.7474]], "relaxed_in": "r²SCAN", "before_relaxation": {"source": "a calculated one from the Alexandria database", "space_group": "R-3", "cell": {"a": 5.214, "c": 14.318}, "sites": [["Mg", "3a", 0, 0, 0], ["Hg", "3b", 0, 0, 0.5], ["F", "18f", 0.009, 0.3563, 0.7466]]}}, "notes_on_the_results": {"notes": ["Through its 6 F, Mg shares corners with 6 Hg. Through its 6 F, Hg shares corners with 6 Mg.", "The band gap runs from the top of the valence bands at the zone-boundary point k = (0.5, 0, 0.5) in the majority spin to the bottom of the conduction bands at a point near k = (0.21, 0.16, 0.97) in the other. The least direct gap within one spin lies at a point near k = (0.21, 0.21, 0.87). Here k is in the reciprocal axes of the conventional cell."]}, "run_times": {"relaxation_and_ground_state": ["The learned potential PET-MAD, first guess at the structure, which DFT may not use (8 atoms): 13 s on 4 vCPUs (Intel Xeon).", "Our DFT code, r²SCAN single point, 9 runs: from 5 s (8 atoms, 98 k-points, light settings) to 22 s (8 atoms, 8×8×8 k-mesh, spin-polarised) on 4 vCPUs (Intel Xeon), summing to 96 s.", "Our DFT code, r²SCAN single point, 5 runs (spin-polarised): from 5 s (16 atoms, 54 k-points, light settings) to 38 s (32 atoms, 128 k-points) on 16 vCPUs (Intel Xeon), summing to 83 s.", "Our DFT code, r²SCAN relaxation (8 atoms, 98 k-points, spin-polarised, 6 steps): 10 s on 4 vCPUs (Intel Xeon).", "Our DFT code, r²SCAN single point with band energies, 3 runs (8 atoms, 8×8×8 k-mesh, spin-polarised): from 9 s (bands at 45 k-points) to 11 s (bands at 91 k-points) on 16 vCPUs (Intel Xeon), summing to 30 s.", "Our DFT code, r²SCAN single point with band energies (8 atoms, 4×4×4 k-mesh, bands at 16 k-points, spin-polarised): 5 s on 4 vCPUs (Intel Xeon).", "Our DFT code, r²SCAN+SOC single point with band energies (8 atoms, 4×4×4 k-mesh, bands at 16 k-points): 16 s on 4 vCPUs (Intel Xeon).", "Together these used 39 vCPU-minutes."]}}